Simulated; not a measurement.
{"formula": "K2SO4", "space_group": "Pnma", "property": "relaxed structure and ground state", "method": {"name": "MS2", "program": "VASP 6.6.1", "in_general": "The crystal is relaxed with density functional theory in VASP, a plane-wave PAW code, using MS2, a meta-GGA functional, with spin. DFT starts from a learned potential's guess (PET-MAD or PET-OMat) where that lies near the starting structure, and from the starting structure too where the guess goes far. A few collinear magnetic orders are tried wherever a moment survives, and the relaxation keeps the starting symmetry unless such an order lowers it. All this is at 0 K, for perfectly ordered crystals, without zero-point energy, spin–orbit coupling, a Hubbard U or long-range dispersion forces. VASP gives the energies, forces and stresses, and our own optimiser moves the atoms and the cell, with the stress corrected for the finite cutoff. In our tests, runs on one structure settled in states up to 0.17 eV per atom apart, and volumes were up to 8% too small."}, "values": {"volume_Å3_per_atom": 15.48, "density_g_per_cm3": 2.67, "formation_energy_eV_per_atom": -1.93, "band_gap_eV": 6.0, "least_direct_gap_eV": 6.0, "magnetic_order": "none"}, "structure": {"cell": {"a": 7.473, "b": 5.759, "c": 10.073}, "sites": [["K", "4c", 0.0098, 0.25, 0.2015], ["K", "4c", 0.3286, 0.25, 0.9117], ["S", "4c", 0.2676, 0.25, 0.5799], ["O", "4c", 0.1997, 0.25, 0.441], ["O", "4c", 0.4651, 0.25, 0.5815], ["O", "8d", 0.1993, 0.0396, 0.6485]], "relaxed_in": "MS2", "starting_structure": "a measured one from the Crystallography Open Database", "before_relaxation": {"space_group": "Pnma", "cell": {"a": 7.478, "b": 5.77, "c": 10.071}, "sites": [["K", "4c", 0.0109, 0.25, 0.2045], ["K", "4c", 0.326, 0.25, 0.9106], ["S", "4c", 0.267, 0.25, 0.5801], ["O", "4c", 0.2024, 0.25, 0.4415], ["O", "4c", 0.4632, 0.25, 0.5838], ["O", "8d", 0.1983, 0.0412, 0.6478]]}}, "measured": ["Measured at 296 K: a = 7.478 Å, b = 5.770 Å and c = 10.071 Å (Ojima et al., Acta Crystallographica B, 1995; COD 2101318). The relaxed volume is 0.2% smaller. In the measured cell, the relaxed fractional coordinates put every atom within 0.04 Å of its measured place."], "notes_on_the_results": {"notes": ["Relaxed K₂SO₄: space group Pnma, 28 atoms in the primitive cell, 15.48 Å³ per atom, 2.67 g/cm³", "Neighbours: K1 has 9 O at 2.73 to 3.13 Å. K2 has 10 O at 2.72 to 3.15 Å [1 more O at 3.48 Å]. S has 4 O (1 at 1.48 and 3 at 1.49 Å). O1 has 1 S at 1.49 Å and 5 K at 2.73 to 3.15 Å. O2 has 1 S at 1.48 Å and 4 K (1 at 2.72, 1 at 2.87 and 2 at 3.13 Å). O3 has 1 S at 1.49 Å and 5 K at 2.74 to 3.08 Å. The shortest K–S distance is 3.28 Å and K–K 3.77 Å.", "Formation energy: −1.930 eV per atom, from bcc K (space group Im-3m), orthorhombic S₈ (space group Fddd) and O₂ molecules.", "Magnetism: no moments survive from a start with parallel spins.", "Band gap (MS2): 6.00 eV, direct, at Γ."]}, "run_times": {"this_calculation": ["VASP, MS2 single point (28 atoms, 12 k-points, spin-polarised, light settings): 7.2 min on 4 vCPUs (Intel Xeon).", "VASP, MS2 single point (28 atoms, 48 k-points): 4.3 min on 16 vCPUs (AMD EPYC).", "The learned potential PET-OMat, finite-difference Hessian to precondition DFT's relaxation (28 atoms): 9 s on 4 vCPUs (Intel Xeon).", "VASP, MS2 relaxation (28 atoms, 12 k-points, 3 steps): 2.8 min on 16 vCPUs (Intel Xeon).", "VASP, MS2 single point with band energies (28 atoms, 24 k-points, bands at 71 k-points): 9.7 min on 16 vCPUs (Intel Xeon).", "Together these used 5.0 vCPU-hours."]}}